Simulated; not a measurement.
{"formula": "PuPd", "space_group": "Pnma", "property": "electric field gradients and quadrupole couplings", "method": {"name": "r²SCAN", "program": "our DFT code", "known_error": "In our tests on 74 crystals, none a known magnet or with a U, 83 quadrupole couplings lay typically 10% from the measured ones, but small ones can be far off, and in four salts with nearly degenerate d orbitals Fe's Mössbauer splittings were mostly 1.6 to 3 times too large."}, "notes": ["The gradients are for atoms at rest. Vzz is the tensor's principal value of largest size. A coupling is the size of eQVzz/h, for the isotope's tabulated quadrupole moment Q (Stone, IAEA, INDC(NDS)-0833, 2021).", "Spin–orbit coupling is left out, which can move the gradients at and beside Pu. In our tests it moved some heavy elements' by next to nothing, and Bi's in Bi₂Se₃ by over half.", "The gradient at Pd is what is left of large parts that cancel. In our repeats of gradients over 0.3 × 10²¹ V/m² that passed our other checks, our DFT code's and VASP's sizes differed by over a quarter at 3 of 36 sites of Pd and 12 of 55 of Pt.", "The gradients are those of the magnetic state, whose order, uneven filling of the orbitals or slight distortion can give a site a gradient or an asymmetry that the structure's symmetry forbids. Where it makes a site's atoms differ, the largest is given. An NQR line leaves out the hyperfine field of that order, which would split it.", "The remaining notes are on the crystal's structure and ground state.", "A real form can lie above another if it is made at high pressure or temperature. DFT can also misrank two forms, as r²SCAN puts rutile above anatase, and hcp Co above bcc.", "A partly filled 5f shell has several states in r²SCAN, and a calculation can end in one that is up to 0.1 eV per atom above the lowest, with another gap and another ranking of the magnetic orders. In our tests, r²SCAN's volumes for metals with moments on plutonium ran from 6% too small to 10% too large.", "The ground state's moments on plutonium are the spins alone, without the orbital moments that spin–orbit coupling brings. The real moments on plutonium, and their order, may be quite different, and in many such metals they vanish.", "DFT can miss strong correlation in the 5f bands of plutonium, so the real states at the Fermi level may be quite different.", "r²SCAN can give a metal moments that are too large, or that the real one lacks, and can choose the wrong order."], "caution": "The crystal's structure or ground state is in some doubt; see the notes after the results.", "structure": {"cell": {"a": 7.253, "b": 4.487, "c": 5.749}, "sites": [["Pu", "4c", 0.1797, 0.25, 0.1447], ["Pd", "4c", 0.044, 0.25, 0.6486]], "relaxed_in": "r²SCAN", "starting_structure": "a measured one from the Crystallography Open Database"}, "values": {"sites": {"Pu": {"Vzz_1e21_V_per_m2": null}, "Pd": {"Vzz_1e21_V_per_m2": 5.92, "asymmetry": 0.41, "Vzz_axis": "at 88° to its shortest bond (to Pd)", "isotope": "105Pd", "quadrupole_coupling_size_MHz": 94.4, "highest_NQR_line_MHz": 27.5}}}, "ground_state": {"method": "r²SCAN", "program": "our DFT code", "energy_above_hull_meV_per_atom": 12, "magnetic_order": "ferromagnetic", "kind_of_order_is_decided_in_this_method": false}, "notes_on_the_results": {"notes": ["In 10²¹ V/m², Vzz comes out as +6.86 (asymmetry 0.04) at Pu. That isn't given as a value, since the f shell may be partly filled, and this calculation can't be relied on for which of its orbitals are filled.", "By Löwdin's projections, Pd's d orbitals hold 9.23 electrons, and dxy + dx²−y² − (dxz + dyz)/2 − dz² is −0.02, with z along the axis of Vzz. These counts move charge from anions to cations, so they compare only between sites with like neighbours, and to about 0.03 electron. A positive imbalance makes Vzz more positive, but uneven p orbitals, which aren't counted, often outweigh it.", "The remaining notes are on the crystal's structure and ground state.", "The crystal lies 12 meV per atom above another structure of this formula, one built by analogy with a form of SmPd, in space group Cmcm.", "The magnetic order is undecided, since the lowest states are too close to rank with confidence."]}, "run_times": {"this_property": ["Our DFT code, r²SCAN single point with electric field gradients, with its SCF unconverged (8 atoms, 2,080 k-points, spin-polarised): 15 min on 16 vCPUs (AMD EPYC).", "Our DFT code, r²SCAN single point with electric field gradients, 2 runs (8 atoms, spin-polarised): 6.8 min (960 k-points) and 52 min (2,080 k-points) on 32 vCPUs (AMD EPYC).", "Our DFT code, r²SCAN single point (8 atoms, 576 k-points, spin-polarised): 8.4 min on 16 vCPUs (AMD EPYC).", "Together these used 38 vCPU-hours."]}}